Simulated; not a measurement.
{"material": "I4/mmm Mn₂Au(001) on Pnma Ni₂Ge(100)", "family": "joints between two conductors", "design": {"substrate": "Ni2Ge", "film": "Mn2Au", "fit": 1}, "method": "One abrupt interface between two stoichiometric slabs in vacuum, at 0 K, with the film strained to the substrate. Indices are on the axes of each space group's standard setting. Each crystal was relaxed beforehand in r²SCAN+rVV10 in VASP. The learned potential PET-MAD ranked its faces and endings, and with D3 chose the arrangement, and but for magnetic metals and some other magnets set the film's thinning and inner displacements and each slab's far face, which DFT holds as they are. r²SCAN+rVV10 in our DFT code (PAW, 480 eV, dipole correction) relaxed up to 6 Å on each side of the interface, and the same atoms of each slab alone, for up to three pairs of endings. The values are those of the pair with the highest work of separation less the cost of its two cuts, which is the potential's less what the bare slabs gain in DFT.", "check_against_measurements": {"summary": "The works were compared with published values for 30 pairs. The 6 pairs of solid elements, whose values rest on estimated surface energies, were 0.27 J/m² off (root mean square), but the 24 of a metal on a carbide, nitride or boride, mostly measured as liquid drops and then raised by 28% (the median by which the solid metals' calculated surface energies exceed their liquids' measured surface tensions), were 1.3 J/m² too high on average, and their differences hardly beat predicting none (1.15 against 1.26 J/m²). The work functions of 41 faces, nearly all of elements, were 0.31 eV off, and 0.11 eV too low on average. Works between other compounds, and the distance, are unchecked. About a fifth of the library was added after this comparison: most of its magnets, ordered alloys and semimetals, every crystal of over 24 atoms, and those with Pr, Nd or a noble gas.", "properties": {"work of separation": {"bar": "missed, with an error in a change of 1.18 J/m², against a bar of 0.45 and 1.44 for predicting no change", "least_change_taken_as_resolved": "1.45 J/m²"}, "contact potential": {"bar": "missed, with an error in a change of 0.41 eV, against a bar of 0.30 and 0.82 for predicting no change", "least_change_taken_as_resolved": "0.45 eV"}}}, "warnings": ["r²SCAN often makes a magnetic metal's moments too large, as it may Mn₂Au's.", "Nothing tests how far the two crystals would react in time, or whether this interface could be grown. Other faces, endings or oxygen contents can give very different values."], "substrate": {"formula": "Ni2Ge", "space_group": "Pnma", "lattice_lengths_A": [5.055, 3.787, 7.165], "face": "(100)", "cells_in_the_ending": 1, "outer_planes_before_relaxing": "Ni, NiGe at 0.7 Å, NiGe at 1.3 Å, Ni at 2.1 Å", "on_the_relaxed_bare_face": "each element's outermost atom lies at a depth of 0.0 Å for Ni and 0.4 Å for Ge", "bare_work_function_eV": 4.84}, "film": {"formula": "Mn2Au", "space_group": "I4/mmm", "lattice_lengths_A": [3.306, 3.306, 8.453], "face": "(001)", "cells_in_the_ending": 1, "outer_planes_before_relaxing": "Mn, Mn at 1.4 Å, Au at 2.8 Å", "on_the_relaxed_bare_face": "each element's outermost atom lies at a depth of 0.0 Å for Mn and 2.8 Å for Au", "space_group_note": "The group is that without the spins. The cell was relaxed in a magnetic order of lower symmetry.", "note": "The lattice lengths are the unstrained crystal's, and the bare levels the strained film's.", "bare_work_function_eV": 3.93}, "fit": "5 cells of Mn₂Au(001) on 2 of Ni₂Ge(100), with [120] along [001], in 54.3 Å² and 105 atoms; the film is strained by +2.4% and −3.1% in the plane and +0.4% along its normal", "values": {"work_of_separation_J_per_m2": 3.01, "shortest_distance_across_A": 2.33, "contact_potential_eV": -0.9}, "standard_errors": {}, "definitions": {"work_of_separation_J_per_m2": "The energy to part the interface into two relaxed slabs, with the film still strained.", "shortest_distance_across_A": "The shortest distance between an atom of the substrate and one of the film.", "contact_potential_eV": "The film's work function less the substrate's, on the bare faces that join."}, "search": ["the learned potential PET-MAD, with D3's dispersion, relaxed 32 placings of 2 pairs of endings, and has a work of separation of 4.31 J/m² for this one", "Ni₂Ge ends, before relaxing and in one cell of its face, in Ni, NiGe at 0.7 Å, NiGe at 1.3 Å, Ni at 2.1 Å", "Mn₂Au ends, before relaxing and in one cell of its face, in Mn, Mn at 1.4 Å, Au at 2.8 Å", "the potential has no spin, and was given V in place of Mn", "in the search, magnetic Mn₂Au kept its bulk's structure throughout"], "other_endings": [], "bonding": "shortest distance across 2.33 Å (Mn–Ni, the film's atom first); contacts within 1.17 times their covalent radii and 0.7 Å of both atoms' shortest: Mn–Ni 25.8 per nm² at 2.33–2.86 Å, Mn–Ge 18.4 per nm² at 2.53–3.02 Å", "magnetism": ["bulk Mn₂Au is antiferromagnetic, with 4.0 µB on Mn, which came lowest from 8 collinear starts in VASP's r²SCAN before it was relaxed, by 216 meV for each magnetic atom; longer and non-collinear orders weren't tried, and the real crystal's may differ", "in our DFT code's spheres, which differ from VASP's, its magnetic atoms nearest the interface have 3.5 to 3.9 µB on Mn, against 4.2 µB on Mn at the bare face; inside the slab they have 3.9 µB on Mn", "Mn₂Au's cells are counted as magnetic ones, and its slab's moments needn't cancel", "with spins started as in the bulk, the joined cell has −0.9 µB, and its parts 0.8"], "moments_of_the_structures_atoms_bohr_magnetons": [-0.1, -0.0, 0.0, -0.0, 0.01, 0.01, -0.08, 0.0, -0.0, 0.0, 0.01, -0.01, -0.02, 0.0, 0.0, 0.0, 0.01, 0.0, 0.01, 0.03, 0.0, 0.0, -0.01, 0.11, 0.03, 0.09, -0.01, -0.03, 0.13, 0.36, -0.1, -0.0, 0.0, -0.0, 0.01, 0.01, -0.09, 0.0, -0.0, 0.0, 0.01, -0.0, -0.01, -0.0, 0.0, 0.0, 0.02, -0.0, 0.02, 0.0, 0.0, 0.0, 0.02, 0.02, 0.1, 0.15, -0.01, -0.02, 0.1, 0.34, -0.08, -4.01, 3.96, -0.0, -3.92, 3.9, -0.01, -3.89, 3.78, -0.08, -4.01, 3.96, -0.0, -3.94, 3.92, 0.01, -3.84, 3.47, -0.08, -4.01, 3.96, -0.0, -3.93, 3.95, 0.01, -3.93, 3.6, -0.08, -4.01, 3.96, -0.0, -3.94, 3.93, 0.0, -3.77, 3.88, -0.08, -4.01, 3.96, -0.0, -3.94, 3.9, 0.0, -4.03, 3.6], "structure": {"cell_A": [[0.0, 7.165, 0.0], [-7.573, 0.0, 0.0], [0.0, 0.0, 38.4]], "symbols": "Ni Ni Ge Ge Ni Ni Ni Ni Ge Ge Ni Ni Ni Ni Ge Ge Ni Ni Ni Ni Ge Ge Ni Ni Ni Ni Ge Ge Ni Ni Ni Ni Ge Ge Ni Ni Ni Ni Ge Ge Ni Ni Ni Ni Ge Ge Ni Ni Ni Ni Ge Ge Ni Ni Ni Ni Ge Ge Ni Ni Au Mn Mn Au Mn Mn Au Mn Mn Au Mn Mn Au Mn Mn Au Mn Mn Au Mn Mn Au Mn Mn Au Mn Mn Au Mn Mn Au Mn Mn Au Mn Mn Au Mn Mn Au Mn Mn Au Mn Mn", "substrate_atoms": 60, "positions_from_the_learned_potential_A": [[-2.84, 4.96, 6.99], [-2.84, 0.34, 7.67], [-2.84, 2.66, 7.46], [-0.94, 6.24, 7.45], [-0.94, 3.95, 8.2], [-0.94, 1.53, 8.78], [-2.84, 5.56, 9.33], [-2.84, 3.07, 9.87], [-2.84, 0.72, 10.04], [-0.94, 4.36, 10.48], [-0.94, 6.69, 10.7], [-0.95, 2.03, 11.33], [-2.84, 5.1, 11.8], [-2.84, 0.43, 12.41], [-2.84, 2.77, 12.6], [-0.95, 6.35, 13.0], [-0.95, 4.01, 13.2], [-0.9, 1.47, 13.84], [-2.8, 5.68, 14.24], [-2.96, 3.23, 14.9], [-2.82, 0.84, 15.11], [-0.89, 4.46, 15.46], [-0.99, 6.74, 15.98], [-1.14, 2.18, 16.23], [-2.87, 5.17, 16.63], [-2.73, 0.52, 17.48], [-2.94, 2.97, 17.55], [-0.69, 6.47, 18.74], [-0.84, 4.23, 17.78], [-1.67, 1.98, 19.07], [-6.63, 4.96, 6.99], [-6.62, 0.34, 7.67], [-6.62, 2.66, 7.46], [-4.73, 6.24, 7.45], [-4.73, 3.95, 8.2], [-4.73, 1.53, 8.78], [-6.62, 5.56, 9.33], [-6.63, 3.07, 9.87], [-6.62, 0.72, 10.04], [-4.73, 4.36, 10.48], [-4.73, 6.69, 10.7], [-4.73, 2.03, 11.33], [-6.63, 5.1, 11.8], [-6.63, 0.43, 12.41], [-6.63, 2.77, 12.6], [-4.73, 6.35, 13.0], [-4.73, 4.01, 13.2], [-4.78, 1.49, 13.87], [-6.64, 5.7, 14.38], [-6.69, 3.03, 14.9], [-6.63, 0.74, 15.43], [-4.94, 4.39, 15.55], [-4.63, 6.72, 15.73], [-4.82, 2.01, 16.41], [-6.5, 5.91, 17.2], [-7.16, 1.23, 17.71], [-6.63, 3.33, 18.93], [-4.25, 6.18, 18.22], [-4.86, 4.07, 17.85], [-5.1, 0.99, 18.89], [-2.76, 7.07, 31.41], [-5.04, 0.62, 29.97], [-2.76, 7.07, 28.6], [-5.04, 0.62, 27.16], [-2.76, 7.07, 25.73], [-0.49, 6.35, 24.35], [-2.76, 7.07, 22.92], [-5.04, 0.62, 21.49], [-2.76, 7.07, 20.11], [-7.31, 1.34, 31.41], [-2.01, 2.05, 29.97], [-7.31, 1.34, 28.6], [-2.01, 2.05, 27.16], [-7.31, 1.34, 25.73], [-5.04, 0.62, 24.35], [-7.31, 1.34, 22.92], [-2.01, 2.05, 21.49], [-7.31, 1.34, 20.11], [-1.25, 4.2, 31.41], [-3.52, 4.92, 29.97], [-1.25, 4.2, 28.6], [-3.52, 4.92, 27.16], [-1.25, 4.2, 25.73], [-6.55, 3.49, 24.35], [-1.25, 4.2, 22.92], [-3.52, 4.92, 21.49], [-1.25, 4.2, 20.11], [-5.79, 5.64, 31.41], [-0.49, 6.35, 29.97], [-5.79, 5.64, 28.6], [-0.49, 6.35, 27.16], [-5.79, 5.64, 25.73], [-3.52, 4.92, 24.35], [-5.79, 5.64, 22.92], [-0.49, 6.35, 21.49], [-5.79, 5.64, 20.11], [-4.28, 2.77, 31.41], [-6.55, 3.49, 29.97], [-4.28, 2.77, 28.6], [-6.55, 3.49, 27.16], [-4.28, 2.77, 25.73], [-2.01, 2.05, 24.35], [-4.28, 2.77, 22.92], [-6.55, 3.49, 21.49], [-4.28, 2.77, 20.11]], "relaxed_positions_A": [[-2.84, 4.96, 6.99], [-2.84, 0.34, 7.67], [-2.84, 2.66, 7.46], [-0.94, 6.24, 7.45], [-0.94, 3.95, 8.2], [-0.94, 1.53, 8.78], [-2.84, 5.56, 9.33], [-2.84, 3.07, 9.87], [-2.84, 0.72, 10.04], [-0.94, 4.36, 10.48], [-0.94, 6.69, 10.7], [-0.95, 2.03, 11.33], [-2.84, 5.1, 11.8], [-2.84, 0.43, 12.41], [-2.84, 2.77, 12.6], [-0.95, 6.35, 13.0], [-0.95, 4.01, 13.2], [-0.94, 1.48, 13.87], [-2.8, 5.7, 14.29], [-2.92, 3.2, 14.94], [-2.83, 0.85, 15.17], [-0.94, 4.43, 15.51], [-1.02, 6.73, 15.99], [-1.02, 2.12, 16.36], [-2.96, 5.19, 16.75], [-2.85, 0.5, 17.5], [-2.97, 2.9, 17.6], [-0.95, 6.46, 18.52], [-0.97, 4.2, 17.84], [-1.41, 1.9, 18.96], [-6.63, 4.96, 6.99], [-6.62, 0.34, 7.67], [-6.62, 2.66, 7.46], [-4.73, 6.24, 7.45], [-4.73, 3.95, 8.2], [-4.73, 1.53, 8.78], [-6.62, 5.56, 9.33], [-6.63, 3.07, 9.87], [-6.62, 0.72, 10.04], [-4.73, 4.36, 10.48], [-4.73, 6.69, 10.7], [-4.73, 2.03, 11.33], [-6.63, 5.1, 11.8], [-6.63, 0.43, 12.41], [-6.63, 2.77, 12.6], [-4.73, 6.35, 13.0], [-4.73, 4.01, 13.2], [-4.77, 1.49, 13.88], [-6.67, 5.72, 14.33], [-6.69, 3.12, 14.88], [-6.7, 0.8, 15.32], [-4.88, 4.36, 15.59], [-4.72, 6.74, 15.65], [-4.88, 2.07, 16.42], [-6.63, 5.39, 16.88], [-6.91, 0.71, 17.66], [-6.75, 2.98, 18.62], [-4.72, 6.4, 17.96], [-4.84, 4.08, 18.14], [-4.93, 1.31, 18.92], [-2.72, 7.07, 31.4], [-4.99, 0.62, 29.97], [-2.72, 7.07, 28.59], [-4.99, 0.62, 27.16], [-2.72, 7.07, 25.73], [-0.47, 6.34, 24.37], [-2.74, 7.1, 22.95], [-4.96, 0.66, 21.49], [-2.87, 7.21, 20.07], [-7.26, 1.34, 31.4], [-1.96, 2.05, 29.97], [-7.26, 1.34, 28.59], [-1.96, 2.05, 27.16], [-7.26, 1.34, 25.73], [-4.98, 0.62, 24.36], [-7.21, 1.3, 22.97], [-1.82, 2.01, 21.54], [-7.15, 1.08, 20.24], [-1.2, 4.2, 31.4], [-3.47, 4.92, 29.97], [-1.2, 4.2, 28.59], [-3.47, 4.92, 27.16], [-1.2, 4.2, 25.73], [-6.49, 3.48, 24.34], [-1.21, 4.19, 22.95], [-3.5, 5.01, 21.49], [-1.21, 4.19, 20.2], [-5.74, 5.64, 31.4], [-0.44, 6.35, 29.97], [-5.74, 5.64, 28.59], [-0.44, 6.35, 27.16], [-5.74, 5.64, 25.73], [-3.49, 4.94, 24.36], [-5.8, 5.64, 22.88], [-0.56, 6.33, 21.51], [-5.97, 5.6, 20.0], [-4.23, 2.77, 31.4], [-6.5, 3.49, 29.97], [-4.23, 2.77, 28.59], [-6.5, 3.49, 27.16], [-4.23, 2.77, 25.73], [-1.94, 2.05, 24.38], [-4.17, 2.79, 22.93], [-6.45, 3.41, 21.46], [-3.8, 2.9, 20.18]], "largest_force_eV_per_A": 0.079}, "run_times": ["structure search with the learned potential PET-MAD and D3 (105 atoms): 249 s on 16 vCPUs (AMD EPYC).", "r²SCAN+rVV10 relaxation of a slab in our DFT code, 3 runs (45 to 105 atoms): 26 to 2,712 s each on 16 vCPUs (AMD EPYC, Intel Xeon).", "r²SCAN+rVV10 single point of a slab in our DFT code (105 atoms): 646 s on 60 vCPUs (Intel Xeon).", "r²SCAN+rVV10 single point of a slab in our DFT code, 2 runs (45 to 60 atoms): 90 to 96 s each on 16 vCPUs (AMD EPYC, Intel Xeon)."]}